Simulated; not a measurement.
{"formula": "BaAg2CrS4", "space_group": "I222", "property": "electric field gradients and quadrupole couplings", "method": {"name": "r²SCAN", "program": "dft", "known_error": "In our tests on 74 crystals, none a known magnet or with a U, 83 quadrupole couplings lay typically 10% from the measured ones, but small ones can be far off, and in four salts with nearly degenerate d orbitals Fe's Mössbauer splittings were mostly 1.6 to 3 times too large."}, "notes": ["The gradients are for atoms at rest. Vzz is the tensor's principal value of largest size. A coupling is the size of eQVzz/h, for the isotope's tabulated quadrupole moment Q (Stone, IAEA, INDC(NDS)-0833, 2021).", "The gradients are those of the magnetic state, whose order, uneven filling of the orbitals or slight distortion can give a site a gradient or an asymmetry that the structure's symmetry forbids. Where it makes a site's atoms differ, the largest is given. An NQR line leaves out the hyperfine field of that order, which would split it.", "The remaining notes are on the crystal's structure and ground state.", "r²SCAN can choose the wrong magnetic order, or give one to a crystal that really has none."], "caution": "The crystal's structure or ground state is in some doubt; see the notes after the results.", "values": {"sites": {"Ag": {"Vzz_1e21_V_per_m2": -13.5, "asymmetry": 0.4}, "Ba": {"Vzz_1e21_V_per_m2": -4.06, "asymmetry": 0.62, "isotope": "137Ba", "quadrupole_coupling_size_MHz": 23.1, "highest_NQR_line_MHz": 12.3}, "Cr": {"Vzz_1e21_V_per_m2": 2.19, "asymmetry": 0.31, "isotope": "53Cr", "quadrupole_coupling_size_MHz": 7.93, "highest_NQR_line_MHz": 4.03}, "S": {"Vzz_1e21_V_per_m2": -6.06, "asymmetry": 0.28, "Vzz_axis": "at 85° to its shortest bond (to Cr)", "isotope": "33S", "quadrupole_coupling_size_MHz": 10.2, "highest_NQR_line_MHz": 5.15}}}, "structure": {"cell": {"a": 6.543, "b": 7.079, "c": 8.098}, "sites": [["Ag", "4i", 0, 0, 0.3138], ["Ba", "2b", 0.5, 0, 0], ["Cr", "2d", 0, 0.5, 0], ["S", "8k", 0.1844, 0.3134, 0.1577]], "relaxed_in": "r²SCAN", "starting_structure": "a calculated one from the Open Quantum Materials Database"}, "ground_state": {"method": "r²SCAN", "program": "dft", "energy_above_hull_meV_per_atom": 73, "magnetic_order": "ferromagnetic", "kind_of_order_is_decided_in_this_method": false}, "notes_on_the_results": {"notes": ["By Löwdin's projections, S's p orbital along the axis of Vzz holds 1.68 electrons, and the two across it 1.54 each on average. These counts move charge from anions to cations, so they compare only between sites with like neighbours, and to about 0.03 electron. In our tests an imbalance of under 0.2 electron followed the gradient poorly.", "The remaining notes are on the crystal's structure and ground state.", "The magnetic order is undecided, since the lowest states are too close to rank with confidence.", "Calculated moments can open a gap as narrow as this crystal's in one that is really a metal, as r²SCAN's do in TaSe₂, though a real gap may also be wider."]}, "run_times": {"this_property": ["r²SCAN single point with electric field gradients (8 atoms, 6×6×6 k-mesh, spin-polarised): 53 s on 4 vCPUs (AMD EPYC).", "r²SCAN single point (8 atoms, 6×6×6 k-mesh, spin-polarised): 67 s on 4 vCPUs (AMD EPYC).", "Together these used 8.0 vCPU-minutes."]}}